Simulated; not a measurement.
{"formula": "Nb2MnGa3", "space_group": "R-3m", "property": "magnetic moments under pressure", "method": {"name": "r²SCAN, from cells of slightly less and more volume with the shape and atoms relaxed, at 0 K", "program": "dft", "known_error": "In our tests of r²SCAN on three strongly magnetic metals, the net moment's fall with pressure was within 12% of the measured one in two of them, but three times too small in YFe₂, and in 29 crystals whose d ln m/d ln V was 1 or more, another meta-GGA found no magnetic order in half, and typically differed by a factor of two in the rest."}, "notes": ["The remaining notes are on the crystal's structure and ground state.", "r²SCAN can give a metal moments that are too large, or that the real one lacks, and can choose the wrong order."], "structure": {"cell": {"a": 5.094, "c": 12.193}, "sites": [["Nb", "6c", 0, 0, 0.3754], ["Mn", "3a", 0, 0, 0], ["Ga", "9d", 0.5, 0, 0.5]], "relaxed_in": "r²SCAN", "starting_structure": "a calculated one from the Alexandria database"}, "values": {"log_moment_slope_with_log_volume": 0.96, "hydrostatic_bulk_modulus_GPa": 154}, "ground_state": {"method": "r²SCAN", "program": "dft", "energy_above_hull_meV_per_atom": 13, "magnetic_order": "antiferromagnetic"}, "notes_on_the_results": {"notes": ["With 2% less and more volume (steps of 0.02 in ln V), and the shape and atoms relaxed, in the same magnetic order, the pressure changes by +3.21 and −2.94 GPa, which is a bulk modulus of 154 GPa. Each 1% of volume changes a by 0.35% and c by 0.29%.", "The integral of the spin density's size, which is 0.67 μB per atom, changes by −1.97% when squeezed and by +1.89% when stretched, so d ln m/d ln V is 0.96."]}, "run_times": {"this_property": ["r²SCAN relaxation in a fixed cell, 7 runs (24 atoms, 300 k-points, spin-polarised): from 54 s to 2.6 min (both of those: 3 steps) on 16 vCPUs, summing to 12 min."]}}